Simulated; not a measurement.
{"formula": "NaFeInF6", "space_group": "P4_2nm", "property": "effective masses", "method": {"name": "r²SCAN+U without spin–orbit coupling or phonons, as the bare bands' conductivity masses, averaged over each edge's carriers at 300 K", "program": "The DFT code and BoltzTraP2 26.3.1"}, "notes": ["A carrier's mass is the harmonic mean over directions.", "The distance to the next band is the least at one k-point, among the states within 0.1 eV of the edge.", "The masses are averaged over magnetic domains.", "Spin–orbit coupling on its heavy atoms can change the masses markedly.", "The moments are held in their order, which a real crystal may have lost at 300 K. Another order, even of nearly the same energy, can halve or double a heavy mass.", "Values are capped at 50 mₑ. A heavier mass is only rough, and the interpolation's noise can make it far too light.", "These masses can depend strongly on the U, and with the same U two codes differed by a quarter in one of our tests. Real carriers in such a crystal may hop as small polarons, which are left out.", "The remaining notes are on the crystal's structure and ground state.", "In our tests on five chlorides and bromides, the gap in r²SCAN with a U was up to 1.5 eV too narrow. We have tested no fluoride, whose gap may be several eV too narrow.", "r²SCAN+U can choose the wrong magnetic order, or give one to a crystal that really has none."], "caution": "Some of these results are doubtful; see the notes after them.", "structure": {"cell": {"a": 4.914, "c": 9.995}, "sites": [["Na", "2a", 0, 0, 0], ["Fe", "2a", 0, 0, 0.3334], ["In", "2a", 0, 0, 0.6665], ["F", "4c", 0.1845, 0.1845, 0.5012], ["F", "4c", 0.2027, 0.2027, 0.1758], ["F", "4c", 0.2075, 0.2075, 0.8201]], "relaxed_in": "r²SCAN+U (U = 2.5 eV on Fe)", "starting_structure": "a guess, made by putting other elements into another crystal's structure, and relaxing or resizing it with learned potentials"}, "values": {"electron_mass_mₑ": 0.58, "electron_masses_by_direction_mₑ": {"in the ab plane": 0.59, "along c": 0.56}, "electron_density_of_states_mass_mₑ": 0.57, "effective_density_of_conduction_states_at_300_K_per_cm3": 1.1e+19, "distance_to_the_next_conduction_band_of_its_spin_eV": 1.17, "hole_mass_mₑ": "over 50", "hole_masses_by_direction_mₑ": {"in the ab plane": "over 50", "along c": "over 50"}, "hole_density_of_states_mass_mₑ": 32, "effective_density_of_valence_states_at_300_K_per_cm3": 4.5e+21, "distance_to_the_next_valence_band_of_its_spin_eV": 0.0}, "ground_state": {"method": "r²SCAN+U", "program": "dft", "energy_above_hull_meV_per_atom": 1, "magnetic_order": "antiferromagnetic", "kind_of_order_is_decided_in_this_method": false}, "notes_on_the_results": {"notes": ["Holes: 350 mₑ in the ab plane and 54 along c, with a harmonic mean of 120. Their density-of-states mass, with all bands and valleys, is 31.7 mₑ. At the edge's own wavevector, the next band of its spin lies 0.03 eV lower. Among the states within 0.1 eV of the edge, that vertical distance falls to zero.", "The magnetic cell is twice as large as the crystal's primitive cell. That folds the bands, so the next band can be the same one, brought from another wavevector.", "A check of the slopes at some points suggests that the interpolation makes the holes about 13% too heavy.", "The remaining notes are on the crystal's structure and ground state.", "The magnetic order is undecided, since the lowest states are too close to rank with confidence.", "The gap depends on the order: in r²SCAN+U and on the same k-points, another state, with a net moment of 4.0 μB per formula unit, has a gap that is 0.12 eV narrower."], "on_the_method": {"known_error": "We have no test on magnets or on bands as narrow as its holes', whose masses depend strongly on the functional and the U, and whose real carriers often hop as small polarons."}}, "run_times": {"this_property": ["r²SCAN+U single point with band energies, 6 runs (36 atoms, 96 k-points, spin-polarised): from 82 s (bands at 1 k-point) to 8.9 min (bands at 320 k-points) on 16 vCPUs (Intel Xeon), summing to 27 min.", "BoltzTraP2, band interpolation and Boltzmann transport (36 atoms, 6 bands, 272 irreducible k-points): 5 s on 4 vCPUs (AMD EPYC).", "Together these used 7.2 vCPU-hours."]}}